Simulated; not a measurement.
{"formula": "Ba2FeF6", "space_group": "Cmce", "property": "vacancy", "of": {"defect": "F vacancy", "charge": 0}, "method": {"name": "r²SCAN+U (U = 2.5 eV on Fe) supercell, relaxed in a fixed cell", "program": "dft", "known_error": ""}, "notes": ["Only the neutral defect was calculated, though in a crystal with a gap a charged one may cost less.", "An element's sites are numbered in the order in which the structure lists them.", "The remaining notes are on the crystal's structure and ground state.", "In our tests on five chlorides and bromides, the gap in r²SCAN with a U was up to 1.5 eV too narrow. We have tested no fluoride, whose gap may be several eV too narrow.", "r²SCAN+U can choose the wrong magnetic order, or give one to a crystal that really has none."], "caution": "Some of these results are doubtful; see the notes after them.", "values": {"formation_energy_with_its_atom_put_in_its_element_eV": null, "element_as": null, "change_of_net_moment_muB": null}, "structure": {"cell": {"a": 17.39, "b": 6.111, "c": 6.108}, "sites": [["Ba", "8d", 0.3395, 0, 0], ["Fe", "4a", 0, 0, 0], ["F", "8e", 0.25, 0.2454, 0.25], ["F", "16g", 0.0793, 0.1616, 0.838]], "relaxed_in": "r²SCAN+U (U = 2.5 eV on Fe)", "starting_structure": "a calculated one from the Open Quantum Materials Database"}, "ground_state": {"method": "r²SCAN+U", "program": "dft", "energy_above_hull_meV_per_atom": 49, "magnetic_order": "ferromagnetic", "kind_of_order_is_decided_in_this_method": false}, "notes_on_the_results": {"notes": ["Those differ slightly, which adds to the error of any difference between the runs, and can by itself fail a check.", "Its energy isn't settled. Of the 40 atoms over 5.3 Å away, it moves 18 by more than the 0.5 Å that is allowed. The largest such move is F's 1.43 Å, so the supercell may be too small for it, or the crystal unstable. The crystal itself has a lower form, into which the defect lets it relax. With the atom put back, the supercell of 72 atoms relaxes to 7 meV per atom under the crystal, or 0.49 eV in all. There F has moved furthest, by 1.23 Å, and to within 0.1 Å the space group is P-1. It changes how the orbitals are filled over 5.3 Å away, so the supercell has left the crystal's state. In a supercell of 72 atoms that repeats every 11.1 Å, the calculation gave 5.76 eV for the vacancy on F2, against F₂'s fitted energy. The vacancy is set against the supercell relaxed without it, which lies 0.49 eV under the undistorted crystal. The cell's net moment changed by −1.00 μB. A lone vacancy's energy in this crystal may be very different, so nothing here counts as a value. A learned potential (PET-OMat) gave DFT its first guess.", "The remaining notes are on the crystal's structure and ground state.", "The magnetic order is undecided, since the lowest states are too close to rank with confidence."]}, "run_times": {"this_property": ["The learned potential PET-OMat, relaxations of a supercell with a vacancy (71 atoms, 2 defect positions): 1.8 min on 16 vCPUs (Intel Xeon).", "r²SCAN+U relaxation in a fixed cell, 8 runs (6 k-points, spin-polarised): from 4.7 min (71 atoms, 15 steps) to 20 min (71 atoms, 20 steps) on 16 vCPUs, summing to 74 min.", "r²SCAN+U single point, 2 runs (18 atoms, spin-polarised): 21 s (24 k-points) and 41 s (72 k-points) on 4 vCPUs (AMD EPYC).", "r²SCAN+U single point, 2 runs (18 k-points, spin-polarised): 2.3 min (71 atoms) and 3.6 min (72 atoms) on 16 vCPUs (AMD EPYC).", "r²SCAN+U relaxation in a fixed cell (71 atoms, 6 k-points, spin-polarised, 25 steps): 80 min on 16 vCPUs (AMD EPYC).", "Together these used 43 vCPU-hours.", "Its runs, timed or not, include those on the perfect crystal, but not any shared ones behind its element's energy."]}}